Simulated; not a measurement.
{"formula": "Ti6RuSb2", "space_group": "P-62m", "property": "orbital make-up of the electronic states", "method": {"name": "r²SCAN, with Löwdin's projections of the states", "program": "our DFT code", "known_error": "In our tests on 61 crystals, our DFT code and VASP agreed within 0.05 eV on a centre and 1 point on a share nine times in ten, but another choice of orbitals often changes a share by 10 to 60% of itself, and typically moves a centre by 0.1 eV, or by 0.3 for an early metal's d and 0.7 for a metal's p."}, "notes": ["Our DFT code projects the states on free atoms' orbitals, made orthogonal by Löwdin's method, and our own script averages over energy, so counts and shares are approximate.", "A shell's centre is the mean energy of the middle 80% of its filled states, over all its element's atoms, and its marks are the means around their 10% and 90% points. Its count includes its share of the bonds, so a formally empty shell has one too.", "Energies are from the Fermi level, and states are counted down to −12 eV, or −17 for Ti 3d, Sb 5s and Sb 5p. A shell may have gaps between its marks, so its centre is a mean and needn't be a level. Weight in a distant band can pull a mark far out, and the centre too.", "Densities of states are of both spins, and are converged to about 5%, except beside narrow peaks and in dips. Those at the Fermi level are averaged over about 0.1 eV, so beside a steep edge they take in its tail.", "The rest of the states lies in shells that aren't named, such as most elements' outer s, or in no orbital, as between the atoms. Most metals' empty p shells aren't projected on, so their neighbours' counts and shares take in part of that weight.", "These states are calculated without spin–orbit coupling, which would split Sb 5p."], "caution": "The crystal's structure or ground state is in some doubt; see the notes after the results.", "values": {"filled_shells": {"Ti 3d": {"electrons_per_atom": 3.0, "centre_eV": -1.52, "lower_mark_eV": -3.9, "upper_mark_eV": -0.2}, "Ru 4d": {"electrons_per_atom": 7.3, "centre_eV": -2.88, "lower_mark_eV": -3.7, "upper_mark_eV": -1.6}, "Sb 5s": {"electrons_per_atom": 1.5, "centre_eV": -10.47, "lower_mark_eV": -11.4, "upper_mark_eV": -7.3}, "Sb 5p": {"electrons_per_atom": 3.8, "centre_eV": -3.9, "lower_mark_eV": -5.6, "upper_mark_eV": -1.7}}, "states_at_the_fermi_level_per_eV_per_atom": 0.81, "mean_states_per_eV_per_atom_in_ranges_from_the_fermi_level": {"−1.5 to 0 eV": 1.04, "−0.3 to 0 eV": 1.14, "0 to 0.3 eV": 0.8, "0 to 1.5 eV": 1.08}, "shares_at_the_fermi_level_percent": {"Ti 3d": 82, "Ru 4d": 7, "Sb 5p": 2, "the rest": 9}, "states_at_the_fermi_level_per_eV_per_atom_of_its_element": {"Ti 3d": 0.99, "Ru 4d": 0.54, "Sb 5s": 0.005, "Sb 5p": 0.062}}, "structure": {"cell": {"a": 7.386, "c": 3.407}, "sites": [["Ti", "3f", 0.3959, 0, 0], ["Ti", "3g", 0.7515, 0, 0.5], ["Ru", "1a", 0, 0, 0], ["Sb", "2d", "1/3", "2/3", 0.5]], "relaxed_in": "r²SCAN", "starting_structure": "a calculated one from the Open Quantum Materials Database"}, "ground_state": {"method": "r²SCAN", "program": "our DFT code", "energy_above_hull_meV_per_atom": 92, "magnetic_order": "antiferromagnetic", "kind_of_order_is_decided_in_this_method": false}, "notes_on_the_results": {"notes": ["Within 1.5 eV of the Fermi level the density of states, per eV and atom and averaged over about 0.1 eV, is highest (1.85) at +1.30 eV. Within 1.5 eV of the Fermi level it is lowest (0.59) at the lower end of that range.", "The remaining notes are on the crystal's structure and ground state.", "The magnetic order is undecided, since the lowest states are too close to rank with confidence. DFT often gives a metal weak moments that the real one lacks, so this one's may not be real."]}, "run_times": {"this_property": ["Our DFT code, r²SCAN single point with density of states (18 atoms, 180 k-points, 1,210-point k-mesh for the density of states, spin-polarised): 4.2 min on 16 vCPUs (Intel Xeon)."]}}